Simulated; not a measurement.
{"formula": "Sb2Se2S", "space_group": "R-3m", "property": "barrier to an ion's migration", "of": {"ion": "Sb", "charge": 3, "mechanism": "vacancy", "path": "the easiest"}, "method": {"name": "HSE06 in a supercell, on paths from nudged elastic bands in the learned potential PET-MAD", "program": "The DFT code, with UPET 0.3.1 and ASE 3.30 for the paths", "known_error": "In our tests on 21 barriers of charged defects in insulators, nearly all of them vacancies, HSE06 missed the measured one by 0.16 eV on average and was too low in 17, where r²SCAN missed by 0.13 eV; none of those had a charge of over 2, for which supercells err more."}, "notes": ["The barrier is the least energy, above the lowest form of one isolated vacancy, at which the hops that were found join into an endless path. The energy to make the vacancy, its binding to other defects, and zero-point motion are left out.", "The potential's own figures come from structures that the learned potential PET-MAD relaxed and DFT didn't. The potential was trained on r²SCAN, and has no notion of charge.", "HSE06 samples the supercell's whole zone with a mesh of 4 k-points.", "The search follows a limited number of forms and hops, and can miss a lower path.", "Fixed settings of the search for hops, unless a run says otherwise: BFGS relaxes the defect's forms to 0.015 eV/Å or for 150 steps, whichever comes first. Each hop is first relaxed halfway along, in up to 5 of the roomiest ways past the atoms in between. Only hops that may bear on a barrier, and a few more, get a band, by one of those ways. Another way gets one only if its middle lies below that band's top, so a lower way can be missed. A band starts with 5 to 9 images between its ends, and has springs of 1 eV/Å² and the improved tangent. FIRE moves it to 0.3 eV/Å or for 25 steps, and then, with its top image climbing and looser limits for the others, to 0.04 eV/Å or for 80 steps. A band that passes a resting place is split there. A top image that hasn't settled is then moved on its own, by BFGS. A hop is given up if its ends relax to other places, if over 0.12 eV/Å is left on its top image, or if an atom jumps over 2.2 Å between images. In a larger cell BFGS relaxes each form and saddle to 0.01 eV/Å or for 110 steps, with a saddle kept from moving along its unstable mode, or along its band if none is found. It counts as lost there if its fastest atom's distance to one of its 4 nearest neighbours changes by over 0.3 Å. Any band still running 120 minutes into the search is stopped, and so is any relaxation at 180 minutes.", "Fixed settings of the denser bands in PET-MAD: up to 12 hops that still have no saddle, and may decide the easiest path or the barrier that was asked for, get such bands from two starts, and keep the lower. Those have 7 to 35 images between their ends, whatever number the run has set, and springs of 5 eV/Å². FIRE moves them whole for up to 250 steps, and only then do their top images climb, by BFGS. They are given up 220 minutes into the search, and in this potential the search's other two limits on time are 180 minutes longer than usual.", "Fixed settings of DFT's correction of a hop: it takes up to 10 quasi-Newton steps, which start from the potential's force constants and move no atom over 0.2 Å. They end once the next is predicted to change the energy by under 0.02 eV, or 0.06 after the last that is allowed, and that change is added. A saddle whose first forces reach 0.15 eV/Å (rms) is also tested by a step off it, if any step is left. HSE06 takes its own such steps after the semilocal functional's, from that one's geometry and force constants wherever it has settled the cell.", "The values leave out spin–orbit coupling.", "The remaining notes are on the crystal's structure and ground state.", "With spin–orbit coupling a gap in r²SCAN+rVV10 is usually too narrow, so it needn't be nearer the real one than the gap without."], "caution": "Some of these results are doubtful; see the notes after them.", "values": {"barrier_eV": 0.7, "path_crosses_the_crystal": "in the ab plane", "hops_calculated_in_DFT": [{"between": "two Sb sites", "length_Å": 3.98, "direction": "along a", "saddle_above_the_lowest_form_eV": 0.7}], "neighbours_of_the_moving_ion": {"at_the_limiting_saddle": "4 Se at 2.58 to 3.01 Å and 3 S at 3.03 to 3.51 Å", "nearest_other_atom_there": "Sb at 3.62 Å", "nearest_Se_there_had_they_not_moved": "2.11 to 3.92 Å", "nearest_Se_when_it_is_on_its_lattice_site": "3 at 2.78 Å"}, "by_the_learned_potential_alone": {"barrier_without_size_correction_eV": 1.15, "energies_along_the_limiting_hop_without_size_correction_eV": [0.0, 0.0, 0.01, 0.07, 0.19, 0.4, 0.7, 1.03, 1.14, 1.12, 1.12, 1.12, 1.13, 1.13, 1.13, 1.13, 1.12, 1.12, 1.15, 1.05, 0.73, 0.42, 0.21, 0.08, 0.01, 0.0, 0.0], "limiting_hop_bows_by_Å": 0.5}}, "structure": {"cell": {"a": 3.984, "c": 28.56}, "sites": [["Sb", "6c", 0, 0, 0.395], ["Se", "6c", 0, 0, 0.2169], ["S", "3a", 0, 0, 0]], "relaxed_in": "r²SCAN+rVV10", "starting_structure": "a calculated one from the Alexandria database"}, "ground_state": {"method": "r²SCAN+rVV10", "program": "dft", "energy_above_hull_meV_per_atom": 24, "magnetic_order": "none"}, "notes_on_the_results": {"notes": ["The supercell has 80 atoms and repeats every 13.2 Å, with the crystal's lattice held. The vacancy is made by removing Sb³⁺, against a uniform background charge, so no polaron goes with it. The crystal's gap is too narrow to tell whether the vacancy keeps that charge, or passes some of it to the bands. The lattice is r²SCAN+rVV10's, and HSE06's own could give another barrier. Nothing is added to HSE06 for the dispersion forces that the ground state's method has. The potential has no notion of charge, so its own energies may be those of another charge.", "The barrier isn't corrected for the strain between the defect and its periodic copies, which is often worth 0.1 eV. The potential's correction, from a cell of 320 atoms (20.7 Å), wasn't applied, since the potential misses HSE06's energy for a form or saddle here by over 0.2 eV. The potential's own barrier is about the same in both cells, at 1.15 and 1.14 eV. By a sum over point charges, the charge's interaction with its copies makes the barrier too high by about 0.5 eV divided by the static permittivity, which wasn't calculated.", "For comparison, r²SCAN+rVV10 by the DFT code puts the limiting saddle 0.85 eV above the same form of the vacancy, in the same supercell, where HSE06 has 0.70.", "On the vacancy as r²SCAN+rVV10 had relaxed it, HSE06 found forces of 0.14 eV/Å (rms), and took 10 steps, which moved atoms by up to 0.23 Å. On the saddle as r²SCAN+rVV10 had relaxed it, HSE06 found forces of 0.15 eV/Å (rms), and took 10 steps, which moved atoms by up to 0.14 Å.", "Of 4 candidate hops, the potential has a finished band for 3. With no correction for the cell's size, it has the limiting hop's top at 1.15 eV. The lowest hops that this calculation left to the potential are one of 4.21 Å, with its top at 1.64 eV; one of 6.00 Å along c, at 1.64 eV. Those with no finished band include one of 5.79 Å, whose roughly relaxed middle lies at 2.80 eV.", "HSE06's barrier was sought only for the easiest path. In the semilocal functional, the easiest path takes 0.85 eV, and joining hops into one network in all three directions takes 1.36 eV, by a calculation that rests partly on structures which only the potential relaxed.", "To the potential this lattice is squeezed, with a mean pressure of 0.9 GPa, which can shift its own values.", "In the supercell the potential has 1.15 eV for the saddle that limits its own easiest path, and on the same structures, with no atom moved, a second potential, PET-OMat, has 1.18 eV.", "The remaining notes are on the crystal's structure and ground state.", "Learned potentials relaxed some other structures of this formula and put them higher, and DFT didn't calculate them, so one may still be lower.", "In r²SCAN+rVV10, a gap as narrow as this crystal's is often half the real one, or less."]}, "run_times": {"this_property": ["HSE06 single point (5 atoms, 100 k-points): 9 s on 16 vCPUs (AMD EPYC).", "HSE06 single point, 22 runs (79 atoms, 4 k-points, charged cell): 92 s to 2.5 min each on 32 vCPUs, summing to 44 min.", "The learned potential PET-MAD, relaxations and nudged elastic bands for a vacancy's hops, then single points of the smaller cell in PET-OMat (79 atoms, at least 3 paths, minima and saddles relaxed again with 319 atoms): 21 min on 16 vCPUs (AMD EPYC).", "The learned potential PET-MAD, finite-difference Hessian to precondition DFT's steps, 2 runs (79 atoms): 62 to 65 s each on 4 vCPUs (AMD EPYC).", "r²SCAN+rVV10 single point, 5 runs (79 atoms, 4 k-points, charged cell): 26 to 42 s each on 16 vCPUs (AMD EPYC), summing to 2.7 min.", "Together these used 30 vCPU-hours."]}}